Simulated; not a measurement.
{"formula": "C24H24I2S2Si2", "space_group": "P-1", "property": "orbital make-up of the electronic states", "method": {"name": "r²SCAN+rVV10, with Löwdin's projections of the states", "program": "our DFT code", "known_error": "In our tests on 61 crystals, our DFT code and VASP agreed within 0.05 eV on a centre and 1 point on a share nine times in ten, but another choice of orbitals often changes a share by 10 to 60% of itself, and typically moves a centre by 0.1 eV, or by 0.3 for an early metal's d and 0.7 for a metal's p."}, "notes": ["Our DFT code projects the states on free atoms' orbitals, made orthogonal by Löwdin's method, and our own script averages over energy, so counts and shares are approximate.", "A shell's centre is the mean energy of the middle 80% of its filled states, over all its element's atoms, and its marks are the means around their 10% and 90% points. Its count includes its share of the bonds, so a formally empty shell has one too.", "Energies are from the valence-band top, and states are counted down to −12 eV, or −17 for Si 3p, C 2p, S 3p and I 5p. A shell may have gaps between its marks, so its centre is a mean and needn't be a level. Weight in a distant band can pull a mark far out, and the centre too.", "The shares of the highest filled and the lowest empty state are means over any states that are degenerate with them. Those within 0.3 eV can differ, since a flatter band nearby can outweigh that state.", "The rest of the states lies in shells that aren't named, such as most elements' outer s, or in no orbital, as between the atoms.", "These states are calculated without spin–orbit coupling, which would split I 5p."], "caution": "The crystal's structure or ground state is in some doubt; see the notes after the results.", "values": {"filled_shells": {"Si 3p": {"electrons_per_atom": 1.9, "centre_eV": null, "lower_mark_eV": null, "upper_mark_eV": -3.1}, "C 2p": {"electrons_per_atom": 3.2, "centre_eV": null, "lower_mark_eV": null, "upper_mark_eV": -2.5}, "H 1s": {"electrons_per_atom": 0.6, "centre_eV": -5.85, "lower_mark_eV": -8.2, "upper_mark_eV": -4.0}, "S 3p": {"electrons_per_atom": 3.9, "centre_eV": null, "lower_mark_eV": null, "upper_mark_eV": -1.3}, "I 5p": {"electrons_per_atom": 5.0, "centre_eV": -2.93, "lower_mark_eV": -5.9, "upper_mark_eV": -1.8}}, "shares_within_0.3_eV_of_the_valence_band_top_percent": {"C 2p": 78, "S 3p": 19, "I 5p": 2, "the rest": 1}, "shares_within_0.3_eV_of_the_conduction_band_bottom_percent": {"C 2p": 94, "Si 3p": 1, "S 3p": 1, "the rest": 4}, "shares_of_the_highest_filled_state_percent": {"C 2p": 80, "S 3p": 17, "I 5p": 2, "the rest": 1}, "shares_of_the_lowest_empty_state_percent": {"C 2p": 92, "Si 3p": 1, "S 3p": 1, "H 1s": 1, "the rest": 5}}, "structure": {"cell": {"a": 6.617, "b": 7.386, "c": 13.183, "alpha": 88.66, "beta": 82.13, "gamma": 76.14}, "sites": [["Si", "2i", 0.1134, 0.0757, 0.2021], ["C", "2i", 0.0479, 0.3965, 0.5877], ["C", "2i", 0.0341, 0.8912, 0.1329], ["C", "2i", 0.1354, 0.7897, 0.72], ["C", "2i", 0.1562, 0.496, 0.4142], ["C", "2i", 0.205, 0.3885, 0.5048], ["C", "2i", 0.2389, 0.2204, 0.1069], ["C", "2i", 0.3051, 0.659, 0.7438], ["C", "2i", 0.2958, 0.9713, 0.2953], ["C", "2i", 0.3153, 0.4894, 0.3301], ["C", "2i", 0.4098, 0.2747, 0.5065], ["C", "2i", 0.4421, 0.7313, 0.5774], ["C", "2i", 0.4863, 0.6218, 0.6669], ["H", "2i", -0.035, 0.7989, 0.1853], ["H", "2i", 0.0835, 0.0447, 0.9162], ["H", "2i", 0.0857, 0.3157, 0.6554], ["H", "2i", 0.1563, 0.2471, 0.0399], ["H", "2i", 0.1685, 0.805, 0.0843], ["H", "2i", 0.2291, 0.8795, 0.3493], ["H", "2i", 0.2437, 0.3541, 0.1387], ["H", "2i", 0.2792, 0.5715, 0.2627], ["H", "2i", 0.3327, 0.0797, 0.3394], ["H", "2i", 0.4012, 0.1445, 0.0819], ["H", "2i", 0.4448, 0.1915, 0.5736], ["H", "2i", 0.4429, 0.8881, 0.2547], ["S", "2i", 0.1875, 0.8702, 0.5952], ["I", "2i", 0.3109, 0.5151, 0.8827]], "relaxed_in": "r²SCAN+rVV10", "starting_structure": "a measured one from the Crystallography Open Database"}, "ground_state": {"method": "r²SCAN+rVV10", "program": "our DFT code", "energy_above_hull_meV_per_atom": 172, "magnetic_order": "none"}, "notes_on_the_results": {"notes": ["Part of Si 3p lies far down, among the s bands, which pull its lower mark down to −13.4 eV, and can pull its centre too, which comes out at −5.86 eV, so neither is given as a value.", "Part of C 2p lies far down, among the s bands, which pull its lower mark down to −11.7 eV, and can pull its centre too, which comes out at −5.90 eV, so neither is given as a value.", "Part of S 3p lies far down, among the s bands, which pull its lower mark down to −9.0 eV, and can pull its centre too, which comes out at −4.40 eV, so neither is given as a value.", "The remaining notes are on the crystal's structure and ground state.", "In our tests on crystals of molecules, so narrow a gap in r²SCAN+rVV10 was typically 25 to 40% narrower than HSE06's, which may itself be too narrow."]}, "run_times": {"this_property": ["Our DFT code, r²SCAN+rVV10 single point with density of states (54 atoms, 48 k-points, 360-point k-mesh for the density of states): 1.8 min on 16 vCPUs (AMD EPYC)."]}}